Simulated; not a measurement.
{"film": "amorphous InGaZnO₄ (cooled at 270 K/ps)", "defect": "one added H", "series": "Added H atoms in amorphous InGaZnO₄ (cooled at 270 K/ps), from site to site", "method": "Plane-wave PAW DFT in our DFT code, at the one k-point (¼, ¼, ¼) and at the film's own fixed lattice. r²SCAN found the structures, with the middle of a smooth cutoff at 330 eV in the searches and then at 540 eV. HSE06, DD-PBE0 and HISS are single points at those structures, at 510 eV. DD-PBE0 has 1/ε∞ = 0.279 of exact exchange, by the film's calculated ε∞, and HISS is a double range-separated hybrid. An even number of electrons was relaxed without spin, and then tested for a lower magnetic state in r²SCAN, but in the hybrids only at saddles with a narrow gap. \"HSE06, relaxed\" is no single point, but has each structure converged again in HSE06. At each charge DFT relaxed starting structures about the site, and for a full shell that stayed there a learned potential proposed more. The lowest form at the site was taken, which needn't be the lowest in the cell. Where hops were searched, it then settled, step by step, into any lower minimum that it reaches with its electrons kept, either over less than 0.2 eV or, if that minimum is no hop away, by a way no higher than its lowest hop. Values are for the settled form unless they say otherwise. H was searched throughout one sphere, of radius 3.5 Å about an O, so its forms lie at different places. At +1 it's a hydroxyl. At −1 it was searched as H⁻ on metal, and separately as a hydroxyl beside two electrons that metals trap within 4.2 Å of the H, and a level takes the lower of those in each method unless it says otherwise. That second search mostly began by drawing two metals together as the O between them made way. It had no learned potential, hops or settling, so how fast its form arises is unknown, and charge 0 wasn't started from it. A formation energy has the Fermi level at the conduction edge, counts O from ½O₂ and H from ½H₂ at rest, and has Kumagai and Oba's correction for a charge's images. A level (q/q′) is the Fermi level at which those charges tie. Levels are counted from the same method's conduction edge in the perfect cell, with its atoms at rest, so a negative one is in the gap and a positive one in the band. That edge is at Γ, from a 2×2×2 mesh. Electrons that spread over more than a quarter of the atoms are the band's, and give no value. Atoms' shares and charges, lengths and harmonic wavenumbers are r²SCAN's. A free energy adds the ideal gas and three modes for each atom that comes or goes, and no other change in the film's vibrations or edges. To see whether the glass itself had relaxed, each full shell's form was undone, with any missing O put back in the best of up to 25 holes. A form one hop away wasn't, and may include such a gain. It's the end of one of the lowest few hops, and others may end lower. In, Ga and Zn count as bonded to O within 2.65, 2.35 and 2.5 Å, and to H within 2.45, 2.2 and 2.25. A bond to O is broken or made if it passes that by 0.15 Å on both sides. Coordinates are in Å from the O, the vacant site, the H or the middle of two H.", "film's_making": "The film is modelled by 8 cubic, periodic and stoichiometric cells of 168 atoms, with no surface and no hydrogen of their own. A learned potential cooled each from a melt, at 270 K/ps from 1,900 to 700 K, at no pressure. r²SCAN relaxed the cells to zero pressure, though a cube keeps a shear stress of about 1 GPa, and aged them: it put a vacancy (neutral, and +2) or a proton at each O, or a hydride beside each metal atom, relaxed, undid that and relaxed again, and kept any form that was over 0.04 eV lower with no O–O or metal–metal bond. A wider search can still find lower ones. A sputtered or ALD film isn't made so, and its structure may differ.", "known_errors": "At 34 sites r²SCAN's search was repeated with twice the effort and another seed. Of their 60 forms, 49 kept their energy within 0.05 eV. Seven came out lower, by up to 0.4 eV (about 30% of r²SCAN's gap), and four higher, by up to 0.75. Forms in five compositions were relaxed again in cells eight times as large, in r²SCAN at the lower cutoff and with no new search. Some bare vacancies then gave their electrons to the band, and fell by 0.4 to 1.5 eV (30% of r²SCAN's gap or more), so the small cell can hold forms that a film wouldn't. They were all three neutral ones whose filled level lay within 0.3 eV of the conduction edge, three of 13 from there to 0.7, and seven of nine at +1 within 0.6, but none of 13 deeper forms. With electrons kept at the defect, 39 levels moved by 0.05 eV (root mean square; 4% of that gap), and 81 formation energies by 0.06, but 20 others, in which more than five atoms move over 0.5 Å, by 0.18 (15%). At the same structures, 16 r²SCAN levels differed in VASP by 0.04 eV, and 40 formation energies by 0.07 (root mean squares; 3 and 5% of the gap). From each method's conduction edge, 29 levels lay on average 0.57 eV higher in r²SCAN than in the RPA with G₀W₀'s edge, and 0.40 higher in HSE06 (19 and 14% of G₀W₀'s gap). DD-PBE0's and HISS's differed from the RPA's by 2 and 5% of it (root mean squares), though their gaps are 17% wider. Those tests were made before the hydroxyl was searched at −1. With about twice the starts its energy stayed within 0.05 eV at 17 of 24 sites, fell at six, by up to 0.3 eV (about 25% of r²SCAN's gap), and rose at one, by 0.4. A site then also starts from the whole cell's other minima, which lowered about one in eight, by a median of 0.3 eV and up to 1.2. Others may be missed by as much. In cells eight times as large, 20 forms with two electrons trapped beside one H were relaxed again too. Five of the nine whose filled level lay over r²SCAN's conduction edge or within 0.3 eV of it gave them to the band, but none of 11 deeper ones. With their electrons kept, their levels moved by 0.05 eV (root mean square; 3% of r²SCAN's gap). With the hydroxyl, 13 r²SCAN levels differed in VASP by 0.02 eV (2% of the gap), and 11 lay on average 0.57 eV over the RPA's, HSE06's 0.36 over, DD-PBE0's 0.04 under and HISS's 0.06 over (19, 12, 1 and 2% of G₀W₀'s gap). The correction for images puts its whole charge at the H, which by a model of two point charges lowers its level by about 0.02 eV.", "lab_check": "We found no measured thermodynamic level or formation energy of this defect in an amorphous film, so those and their trends with composition are unchecked. r²SCAN and HSE06 make H a shallow donor in crystalline ZnO, In₂O₃ and β-Ga₂O₃, as H or muonium is observed to be, while DD-PBE0 and HISS put its (+1/−1) level 0.3 eV under β-Ga₂O₃'s conduction edge. In dense amorphous InGaZnO₄ each method makes the lowest H⁺ stabler than the lowest H⁻ up to the conduction edge, in all eight cells, and in HSE06 no neutral atom was stable at any of 58 sites, as measured carriers and muons imply. A hydroxyl beside two trapped electrons, which was searched after that check, is stabler than the cell's lowest H⁺ at the edge in one of them in DD-PBE0 and HISS, and in none in r²SCAN or HSE06. With no bar set, H⁻'s filled level there (at the 50 or so sites where it stood out from the valence band) was on average 27% shallower in HSE06 than a measured state that grows with H but may be OH's, and 3 to 6% deeper in HISS and DD-PBE0. Five of hydrogen's harmonic wavenumbers in crystalline ZnO and In₂O₃ were 5.3% from measured ones in r²SCAN (root mean square, with the stretches' anharmonicity taken out), which just misses our bar of 5%. HSE06's gap of amorphous InGaZnO₄ is 21% under measured ones, and DD-PBE0's and HISS's are 8 to 9% over.", "cell": {"atoms": "In24 Ga24 Zn24 O96", "side_Å": 13.01, "film's_density_g/cm³": 5.75}, "site": "cell 3, site 91, an O that was chosen at random, apart from its cell's others", "cell's_gap_eV": {"r²SCAN": 1.24, "HSE06": 2.32, "DD-PBE0": 3.29, "HISS": 3.19, "HSE06, relaxed": 2.4}, "calculated_static_permittivity_in_the_correction": 12.3, "charges": [{"charge": "+1", "starting_structures": "60, of which 9 went to another place or bonding", "hydrogen_is": "a hydroxyl", "hydrogen": [{"nearest_O_Å": 1.022, "next_O_Å": 1.55, "between_those_O_Å": 2.56, "nearest_O's_metals": "Ga at 1.87 Å (4 O), In at 2.14 Å (6 O)", "Bader_charge_e": 0.64}], "from_the_chosen_site_Å": 3.3, "film's_change": {"furthest_move": "O by 0.81 Å", "move_over_0.5_Å": "2 O and 1 Zn", "bonds_broken": "1 In–O and 2 Zn–O", "bonds_made": "1 Zn–O"}, "atoms_within_3.5_Å_xyz": "H 0.00 0.00 0.00; O 0.01 0.53 -0.87; O 0.13 -1.07 1.12; Ga -0.58 -0.71 -2.14; Zn 1.71 -1.84 0.14; O 0.47 -2.10 -1.61; Zn 0.56 -0.11 2.66; In 1.60 1.92 -1.18; O -2.90 -0.29 0.88; O 1.72 1.39 2.17; O -2.45 1.89 -1.07; O 3.13 0.97 -0.09; O -2.37 -1.23 -2.14; O 0.03 3.46 0.03; In -0.66 -2.94 1.73; Ga -3.05 -1.61 -0.44", "H's_wavenumbers_cm⁻¹": [2617, 1287, 998], "formation_energy_eV": {"r²SCAN": -1.54, "HSE06": -1.41, "DD-PBE0": -1.01, "HISS": -1.14, "HSE06, relaxed": -1.39}, "of_which_the_images'_correction_in_r²SCAN_eV": 0.11, "to_add_for_a_free_energy_eV": {"for its H, against 0.05 bar of H₂": {"100 °C": 0.42}}}, {"charge": "0", "searched_without": "any start from the hydroxyl beside trapped electrons, which with one electron may be a form too, and the lowest", "starting_structures": "2, of which 2 gave electrons to the conduction band", "no_form": "r²SCAN found none here, and the hybrids weren't tried."}, {"charge": "−1", "searched_as": "H⁻ on metal", "starting_structures": "45, of which 6 went to another place or bonding and 6 gave electrons to the conduction band", "hydrogen_is": "H on metal", "hydrogen": [{"nearest_O_Å": 2.369, "its_metals": "Zn at 1.62 Å (3 O), In at 1.77 Å (5 O)", "Bader_charge_e": -0.42}], "from_the_chosen_site_Å": 2.59, "film's_change": {"furthest_move": "Zn by 0.69 Å", "move_over_0.5_Å": "2 Zn and 1 O", "bonds_broken": "2 Zn–O", "bonds_made": "1 Zn–O"}, "atoms_within_3.5_Å_xyz": "H 0.00 0.00 0.00; Zn 0.80 -0.78 1.17; In -0.39 1.65 -0.50; O -0.55 -1.90 -1.31; O -2.37 0.57 -0.65; O 1.21 0.87 -2.04; Ga 0.26 -0.70 -2.43; O 2.28 -1.25 0.03; O 1.25 0.80 2.31; O -1.31 2.00 1.38; O -0.37 -2.18 1.83; Zn 2.85 0.32 -0.90; In -2.57 -1.41 -1.26; O 0.95 3.35 -0.02", "H's_wavenumbers_cm⁻¹": [1984, 941, 596], "highest_filled_Kohn–Sham_level_with_over_8%_on_H,_where_near_or_over_the_valence_edge_eV": {"r²SCAN": -1.24, "HSE06": -2.07, "DD-PBE0": -3.03, "HISS": -2.91, "HSE06, relaxed": -2.13}, "formation_energy_eV": {"r²SCAN": 0.83, "HSE06": 0.61, "DD-PBE0": 0.17, "HISS": 0.12, "HSE06, relaxed": 0.58}, "of_which_the_images'_correction_in_r²SCAN_eV": 0.09, "to_add_for_a_free_energy_eV": {"for its H, against 0.05 bar of H₂": {"100 °C": 0.33}}}, {"charge": "−1", "searched_as": "a hydroxyl beside two trapped electrons", "starting_structures": "95, of which 53 gave electrons to the conduction band, 7 went to another place or bonding and 5 trapped their charge elsewhere in the film", "hydrogen_is": "a hydroxyl", "hydrogen": [{"nearest_O_Å": 0.971, "next_O_Å": 1.97, "between_those_O_Å": 2.81, "nearest_O's_metals": "Ga at 1.92 Å (5 O), Zn at 2.01 Å (4 O), In at 2.50 Å (5 O)", "Bader_charge_e": 0.59}], "trapped_electrons": {"of_the_highest_filled_level": "In with 5 O has 18% (and gains 0.57 e), Zn with 4 O has 12% (and gains 0.21 e)", "closest_of_those_metals": "In–Zn at 2.75 Å, against 3.44 in the perfect film"}, "from_the_chosen_site_Å": 2.06, "film's_change": {"furthest_move": "Zn by 0.44 Å"}, "atoms_within_3.5_Å_xyz": "H 0.00 0.00 0.00; O -0.57 0.67 -0.40; O 1.88 -0.52 0.27; Zn 0.66 2.27 -0.42; Ga -2.31 -0.03 -0.79; Ga 1.27 -1.05 1.94; O -0.54 -1.39 2.19; In 0.54 0.18 -2.59; Zn 1.35 -2.02 -1.17; O -1.55 -0.75 -2.51; O 1.87 2.41 1.11; O -3.08 0.73 0.86; O -0.88 1.99 2.53; O 1.76 2.04 -2.06; O -2.97 -1.75 -0.39; O 1.34 0.32 3.19; O 0.35 -3.46 -0.23", "H's_wavenumbers_cm⁻¹": [3612, 921, 585], "trapped_electrons'_Kohn–Sham_level_eV": {"r²SCAN": 0.29, "HSE06": -0.03, "DD-PBE0": -0.78, "HISS": -0.25}, "formation_energy_eV": {"r²SCAN": 0.62, "HSE06": 0.49, "DD-PBE0": 0.15, "HISS": 0.42}, "of_which_the_images'_correction_in_r²SCAN_eV": 0.08, "to_add_for_a_free_energy_eV": {"for its H, against 0.05 bar of H₂": {"100 °C": 0.43}}, "relaxed_at_+1,_in_r²SCAN_at_the_lower_cutoff": {"over_the_form_given_at_+1_eV": 1.06, "film's_furthest_atom_from_its_first_place_Å": 0.21}}], "level_(+1/−1)_from_the_conduction_edge_eV": {"r²SCAN": 1.08, "HSE06": 0.95, "DD-PBE0": 0.58, "HISS": 0.63}, "that_level_with_each_form_at_−1_eV": {"searched as H⁻ on metal": {"r²SCAN": 1.19, "HSE06": 1.01, "DD-PBE0": 0.59, "HISS": 0.63, "HSE06, relaxed": 0.98}, "searched as a hydroxyl beside two trapped electrons": {"r²SCAN": 1.08, "HSE06": 0.95, "DD-PBE0": 0.58, "HISS": 0.78}}, "stable_charge_at_the_conduction_edge,_before_any_hop": {"r²SCAN": "+1", "HSE06": "+1", "DD-PBE0": "+1", "HISS": "+1"}, "those_methods_agree_on_it": true, "notes": ["At charge +1, the film doesn't go back once the defect is undone, but in r²SCAN stays 0.21 eV over where it began.", "In the second form at −1, in r²SCAN, HSE06 and HISS, the highest filled level lies over the conduction edge or within 0.3 eV of it, so in a larger cell the band may take its electrons.", "In the second form at −1, relaxing in HSE06 led to another structure, with a move of 0.7 Å, so that has no value.", "The second search at −1 passed over 2 of its lowest minima, as undoing such a one left the glass itself lower."], "note_on_the_runs": "A run of rough relaxations has up to four, with the time of all and the steps of the longest.", "run_times": ["rough r²SCAN relaxations of a search, in our DFT code, 34 runs (168 to 169 atoms): 48 to 746 s each on 8 vCPUs (AMD EPYC).", "relaxations with a learned potential, and not DFT, 2 runs (169 atoms): 3 to 6 s each on one shared H100.", "r²SCAN relaxation and single point, in our DFT code, 6 runs (168 to 169 atoms): 244 to 1,107 s each on 8 vCPUs (AMD EPYC, Intel Xeon).", "single points in HSE06, DD-PBE0, HISS, with the search for lower states, in our DFT code, 3 runs (168 to 169 atoms): 39 to 41 s each on one H200.", "HSE06 relaxation and single point, in our DFT code, 3 runs (168 to 169 atoms): 22 to 25 s each on one H200.", "r²SCAN force constants by finite differences, in our DFT code, 3 runs (169 atoms): 247 to 696 s each on 8 vCPUs (AMD EPYC, Intel Xeon).", "the molecule H₂ in each method, in our DFT code (2 atoms): 52 s on one H200.", "rough r²SCAN relaxations of a search, in our DFT code, 28 runs (168 to 169 atoms): 106 to 2,226 s each on 4 vCPUs (AMD EPYC, Intel Xeon).", "single points in HSE06, DD-PBE0, HISS, with the search for lower states, in our DFT code (169 atoms): 62 s on one H100.", "HSE06 relaxation and single point, in our DFT code (169 atoms): 27 s on one H100.", "single points in r²SCAN, HSE06, DD-PBE0, HISS, with the search for lower states, in our DFT code (168 atoms): 120 s on one H200.", "single points in HSE06, with the search for lower states, in our DFT code (168 atoms): 39 s on one H200."]}